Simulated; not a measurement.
{"formula": "BaSb2Se4", "space_group": "P2_1/c", "property": "point defect", "of": {"defect": "Se vacancy", "site": ["Se", "4e", 0.2321, 0.1553, 0.5717]}, "method": {"name": "r²SCAN+rVV10 supercell at one k-point, searched from several starting structures in PBEsol, corrected for its size, and set against HSE06's band edges", "program": "VASP 6.6.1, with our DFT code for the band edges and the permittivity, and pydefect 0.10.1 for the correction", "known_error": "Seven anion vacancies' levels were 0.6 eV from measured ones on average; formation energies were 0.5 eV off for Schottky and Frenkel pairs, nearly all in halides, and a like calculation of neutral oxygen vacancies was 0.8 eV off."}, "notes": ["The remaining notes are on the crystal's structure and ground state.", "The gap in r²SCAN+rVV10 is typically 20 to 30% too narrow, by our tests."], "caution": "Some of these results are doubtful; see the notes after them.", "structure": {"cell": {"a": 8.572, "b": 20.863, "c": 12.495, "beta": 132.21}, "sites": [["Ba", "4e", 0.1572, 0.1913, 0.1053], ["Ba", "4e", 0.3378, 0.7039, 0.8951], ["Sb", "4e", 0.0106, 0.5058, 0.3551], ["Sb", "4e", 0.1611, 0.6224, 0.1422], ["Sb", "4e", 0.3773, 0.1108, 0.882], ["Sb", "4e", 0.3956, 0.0347, 0.5936], ["Se", "4e", 0.0168, 0.0362, 0.6654], ["Se", "4e", 0.1906, 0.6454, 0.3595], ["Se", "4e", 0.2017, 0.2172, 0.8564], ["Se", "4e", 0.2321, 0.1553, 0.5717], ["Se", "4e", 0.2343, 0.5879, 0.6787], ["Se", "4e", 0.3174, 0.7301, 0.1461], ["Se", "4e", 0.3643, 0.0584, 0.0695], ["Se", "4e", 0.3978, 0.0758, 0.3967]], "relaxed_in": "r²SCAN+rVV10", "starting_structure": "a measured one from the Crystallography Open Database"}, "values": {"host_band_gap_eV": 1.64, "stable_charges": [2, 1, 0], "further_charges_may_be_stable": true, "transition_levels": [{"charges": "+2/+1", "above_valence_band_eV": 0.59, "below_conduction_band_eV": 1.05}, {"charges": "+1/0", "above_valence_band_eV": 0.66, "below_conduction_band_eV": 0.99}], "formation_energy_with_fermi_level_at_valence_band_top_eV": {"+2": -0.31, "+1": 0.28, "0": 0.93}, "formation_energy_with_fermi_level_in_mid_gap_eV": 0.93, "growth_for_these_energies": {"favours_the_defect": "most", "chemical_potentials_from_elements_at_0_K_eV": {"Se": -0.61}, "in_equilibrium_with": ["elemental Sb", "solid Ba₃Sb₄Se₉ (structure by analogy)"]}, "opposite_growth": {"chemical_potentials_from_elements_at_0_K_eV": {"Se": 0.0}, "in_equilibrium_with": ["elemental Se"], "adds_to_formation_energy_eV": 0.61}, "unpaired_electrons": {"+2": 0, "+1": 1, "0": 0}, "capture_of_a_carrier": {"charge_before": 1, "captures": "electron", "zero_phonon_line_eV": 0.99, "relaxation_energy_eV": 0.47, "mean_phonon_energy_meV": 12, "huang_rhys_factor": 39.7, "classical_barrier_to_nonradiative_capture_eV": 0.14, "emission_peak_if_radiative_eV": 0.52, "emission_width_at_300_K_eV": 0.37}}, "ground_state": {"method": "r²SCAN+rVV10", "program": "our DFT code", "energy_above_hull_meV_per_atom": 0, "magnetic_order": "none"}, "notes_on_the_results": {"notes": ["Charges from +2 to 0 were calculated, in a supercell of 112 atoms whose images lie 12.5 Å apart. There, at one mean-value k-point, away from Γ, VASP relaxed nine defect structures with PBEsol, and then, with r²SCAN+rVV10, the best at each charge that the defect held. A relaxation stops, often at its first step in the second functional, once it is predicted to gain under 4 meV more in the first or 8 meV in the second, and that gain is counted. One that runs out of steps may have up to 50 meV left. The size correction (after Kumagai and Oba) uses a static permittivity of 17 to 50 by axis. Of three sites it is on the one that is lowest at a charge of +2, by 0.02 and 0.41 eV in PBEsol. Its other charges were started only there, and on another site its levels may differ. Of the eight sites that Se has, only three were calculated.", "Aligned by the mean electrostatic potential, HSE06's valence-band top lies 0.21 eV below r²SCAN+rVV10's, and its conduction-band bottom 0.16 eV above r²SCAN+rVV10's, whose gap is 1.27 eV with the supercell's settings. These values leave out spin–orbit coupling, which narrows the ground state's gap by 0.07 eV. Unless it is said below, a deep level stays put while those edges move, so its depth changes by that edge's shift.", "At a charge of +2, its 2 nearest Sb (at first 2.62 to 2.80 Å away) move by 0.1 to 0.5 Å outwards. At a charge of +1, with one unpaired electron and 53% of the atoms' spin on one Sb, its 2 nearest Sb (at first 2.62 to 2.80 Å away) move about 0.05 Å outwards. At a charge of 0, its 2 nearest Sb (at first 2.62 to 2.80 Å away) move by up to 0.1 Å outwards and 0.5 Å inwards.", "At a charge of +1 the defect can capture an electron from the conduction-band bottom, which frees 0.99 eV. The atoms then move, by 10.5 amu^½ Å in mass-weighted distance, and give 0.47 eV to phonons, so the emission peaks at 0.52 eV. Of that relaxation, 0.07 eV is the correction for the cell's size, mostly for the ions' polarisation beyond it. The motion and its forces are only those within the cell. By the forces that set off that motion, the phonons' mean energy is 12 meV, and so the Huang–Rhys factor is 40. That makes the band 0.17 eV wide at half its height in the cold, and 0.37 eV at 300 K. The two states' parabolas cross 0.14 eV up, which is the classical barrier to capture without light. Any error in HSE06's gap passes into these energies. Stiff modes rule the phonons' mean energy, so the Huang–Rhys factor is a lower bound. In our tests in GaN, this method's emission peaks were 0.15 to 0.9 eV too low.", "No run was made at a negative charge, since the search stops where PBEsol shows no level of the defect's own for more electrons, so such a state isn't ruled out.", "With the Fermi level at the conduction-band bottom, Sb on Se's site and a distant vacancy of Sb together cost 2.0 eV less, so there this vacancy may turn into such a pair.", "With the Fermi level less than 0.16 eV above the valence-band top its energy is below zero, so it would form until it had pushed the Fermi level back.", "The charge +1 is stable by only 0.03 eV, which is within this method's error, so it may not be stable at all."]}, "run_times": {"this_property": ["Our DFT code, r²SCAN single point, 2 runs (56 atoms): 21 s (8 k-points) and 43 s (24 k-points) on 16 vCPUs (AMD EPYC).", "Our DFT code, r²SCAN single point with band energies, 6 runs (56 atoms, 8 k-points): from 32 s (bands at 11 k-points) to 1.9 min (bands at 53 k-points) on 16 vCPUs (AMD EPYC), summing to 7.0 min.", "Our DFT code, r²SCAN single point with band energies (56 atoms, 16 k-points, bands at 4 k-points): 3.2 min on 4 vCPUs (Intel Xeon).", "Our DFT code, HSE06 single point with band energies (56 atoms, 4 k-points, bands at 3 k-points): 95 min on 32 vCPUs (Intel Xeon).", "Our DFT code, r²SCAN DFPT Γ-point phonons, permittivity and Born charges with their ground state (56 atoms, 12 k-points, further k-points of its own for the field's response): 17 min on 16 vCPUs (AMD EPYC).", "Our DFT code, r²SCAN DFPT Γ-point phonons with their ground state (56 atoms, 36 k-points): 32 s on one H100 GPU.", "pydefect, finite-size charge corrections, 9 runs: 2 to 3 s each on 4 vCPUs, summing to 21 s.", "Its runs, timed or not, include those on the perfect crystal, and any on an element, but not those behind its hull of competing phases."]}}